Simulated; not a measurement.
{"formula": "LiVFeSi", "space_group": "F-43m", "property": "spin–orbit splittings at the band edges", "method": {"name": "r²SCAN with spin–orbit coupling", "program": "dft", "known_error": "In our tests on 11 semiconductors with no atom heavier than tellurium, r²SCAN's split-off energies were typically 5% under the measured ones (in Carrier and Wei, arXiv:cond-mat/0403409), while its gaps are usually too narrow, and its spin splittings have had only one test against measurement (Sakano et al., arXiv:1205.3005)."}, "notes": ["The bands, and so the gap, were made self-consistent with spin–orbit coupling, with no atom moved.", "The remaining notes are on the crystal's structure and ground state.", "r²SCAN puts the magnetic metals Cr, Fe and Co too low in energy beside many of their compounds, so one that has been made can seem unstable, most of all where that element is among its competing phases.", "In an intermetallic compound, boride, carbide or silicide of a transition metal, the gap in r²SCAN can be too wide as well as too narrow."], "structure": {"cell": {"a": 5.582}, "sites": [["Li", "4a", 0, 0, 0], ["V", "4c", 0.25, 0.25, 0.25], ["Fe", "4b", 0.5, 0.5, 0.5], ["Si", "4d", 0.75, 0.75, 0.75]], "relaxed_in": "r²SCAN", "starting_structure": "a calculated one from the Open Quantum Materials Database"}, "values": {"r²SCAN_gap_without_the_coupling_eV": 0.58, "r²SCAN_gap_with_the_coupling_eV": 0.57, "valence_top_at": "L", "conduction_bottom_at": "X", "valence_spin_splitting_meV": 0, "valence_spin_splitting_coefficient_α_eV_Å": "under 0.05", "conduction_spin_splitting_meV": 0, "conduction_spin_splitting_coefficient_α_eV_Å": "under 0.05"}, "ground_state": {"method": "r²SCAN", "program": "dft", "energy_above_hull_meV_per_atom": 47, "magnetic_order": "none"}, "notes_on_the_results": {"notes": ["Without the coupling, neither edge is a threefold level that lies clear of the other bands, so no split-off energy is given.", "Spins at the valence edge: the band's two branches lie within 1 meV of each other. Near L they have no splitting that is linear in k, or one with a coefficient under 0.05 eV Å. The fit gives about 0.048, which is too small to be resolved here.", "Spins at the conduction edge: the band's two branches lie within 1 meV of each other. Near X they have no splitting that is linear in k, or one with a coefficient under 0.05 eV Å. The fit gives about 0.018, which is too small to be resolved here."]}, "run_times": {"this_property": ["r²SCAN+SOC single point with band energies (4 atoms, 7×7×7 k-mesh, with a search for the band edges over many further k-points): 9 s on 4 vCPUs (Intel Xeon)."]}}